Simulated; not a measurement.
{"material": "Pm-3m MgAu(100) on Pm-3m Ni₃Si(100)", "family": "joints between two conductors", "design": {"substrate": "Ni3Si", "film": "MgAu", "fit": 1}, "method": "One abrupt interface between two stoichiometric slabs in vacuum, at 0 K, with the film strained to the substrate. Indices are on the axes of each space group's standard setting. Each crystal was relaxed beforehand in r²SCAN+rVV10 in VASP. The learned potential PET-MAD ranked its faces and endings, and with D3 chose the arrangement, and but for magnetic metals and some other magnets set the film's thinning and inner displacements and each slab's far face, which DFT holds as they are. r²SCAN+rVV10 in our DFT code (PAW, 480 eV, dipole correction) relaxed up to 6 Å on each side of the interface, and the same atoms of each slab alone, for up to three pairs of endings. The values are those of the pair with the highest work of separation less the cost of its two cuts, which is the potential's less what the bare slabs gain in DFT.", "check_against_measurements": {"summary": "The works were compared with published values for 30 pairs. The 6 pairs of solid elements, whose values rest on estimated surface energies, were 0.27 J/m² off (root mean square), but the 24 of a metal on a carbide, nitride or boride, mostly measured as liquid drops and then raised by 28% (the median by which the solid metals' calculated surface energies exceed their liquids' measured surface tensions), were 1.3 J/m² too high on average, and their differences hardly beat predicting none (1.15 against 1.26 J/m²). The work functions of 41 faces, nearly all of elements, were 0.31 eV off, and 0.11 eV too low on average. Works between other compounds, and the distance, are unchecked. About a fifth of the library was added after this comparison: most of its magnets, ordered alloys and semimetals, every crystal of over 24 atoms, and those with Pr, Nd or a noble gas.", "properties": {"work of separation": {"bar": "missed, with an error in a change of 1.18 J/m², against a bar of 0.45 and 1.44 for predicting no change", "least_change_taken_as_resolved": "1.45 J/m²"}, "contact potential": {"bar": "missed, with an error in a change of 0.41 eV, against a bar of 0.30 and 0.82 for predicting no change", "least_change_taken_as_resolved": "0.45 eV"}}}, "warnings": ["Nothing tests how far the two crystals would react in time, or whether this interface could be grown. Other faces, endings or oxygen contents can give very different values."], "caution": "Some of these results are doubtful; see the notes after them.", "substrate": {"formula": "Ni3Si", "space_group": "Pm-3m", "lattice_lengths_A": [3.458, 3.458, 3.458], "face": "(100)", "cells_in_the_ending": 1, "outer_planes_before_relaxing": "Ni₂, NiSi at 1.7 Å", "on_the_relaxed_bare_face": "each element's outermost atom lies at a depth of 0.0 Å for Ni and 1.6 Å for Si", "bare_work_function_eV": 5.04}, "film": {"formula": "MgAu", "space_group": "Pm-3m", "lattice_lengths_A": [3.253, 3.253, 3.253], "face": "(100)", "cells_in_the_ending": 1, "outer_planes_before_relaxing": "Au, Mg at 1.6 Å", "on_the_relaxed_bare_face": "each element's outermost atom lies at a depth of 0.0 Å for Au and 1.1 Å for Mg", "note": "The lattice lengths are the unstrained crystal's, and the bare levels the strained film's.", "bare_work_function_eV": 4.79}, "fit": "9 cells of MgAu(100) on 8 of Ni₃Si(100), with [001] along [011], in 95.7 Å² and 200 atoms; the film is strained by +0.2% and +0.2% in the plane and −0.2% along its normal", "values": {"work_of_separation_J_per_m2": 3.34, "shortest_distance_across_A": 2.46, "contact_potential_eV": -0.25}, "standard_errors": {"work_of_separation_J_per_m2": 0.22, "contact_potential_eV": 0.66, "shortest_distance_across_A": 0.02}, "definitions": {"work_of_separation_J_per_m2": "The energy to part the interface into two relaxed slabs, with the film still strained.", "shortest_distance_across_A": "The shortest distance between an atom of the substrate and one of the film.", "contact_potential_eV": "The film's work function less the substrate's, on the bare faces that join.", "standard_errors": "Rough allowances for tied endings, a field in a slab, charge in r²SCAN's bands or a semimetal's gap on the k-mesh. They aren't statistical, and leave out the method's own error."}, "search": ["the learned potential PET-MAD, with D3's dispersion, relaxed 32 placings of 4 pairs of endings, and has a work of separation of 3.31 J/m² for this one", "Ni₃Si ends, before relaxing and in one cell of its face, in Ni₂, NiSi at 1.7 Å", "MgAu ends, before relaxing and in one cell of its face, in Au, Mg at 1.6 Å"], "other_endings": ["in the same DFT with MgAu ending in Mg, Au at 1.6 Å, which ranks 0.42 J/m² behind: contact potential −1.56 eV and work of separation 2.91 J/m², with a bare work function of 3.48 eV for MgAu and Mg–Ni nearest across (its joined cell's furthest atom, of Ni, moved 0.32 Å)", "in the same DFT with Ni₃Si ending in NiSi, Ni₂ at 1.7 Å, which ranks 0.74 J/m² behind: contact potential +0.30 eV and work of separation 2.57 J/m², with a bare work function of 4.50 eV for Ni₃Si and Au–Si nearest across (its joined cell's furthest atom, of Au, moved 0.36 Å)", "another pair of endings ties with the first, in this ranking or in the potential's alone, so its values could have come first"], "bonding": "shortest distance across 2.46 Å (Au–Ni, the film's atom first); contacts within 1.17 times their covalent radii and 0.7 Å of both atoms' shortest: Au–Ni 37.6 per nm² at 2.46–2.93 Å, Mg–Ni 4.2 per nm² at 2.93 Å", "structure": {"cell_A": [[6.916, 6.916, 0.0], [-6.916, 6.916, 0.0], [0.0, 0.0, 38.4]], "symbols": "Ni Si Ni Ni Ni Si Ni Ni Ni Si Ni Ni Ni Si Ni Ni Ni Si Ni Ni Ni Si Ni Ni Ni Si Ni Ni Ni Si Ni Ni Ni Si Ni Ni Ni Si Ni Ni Ni Si Ni Ni Ni Si Ni Ni Ni Si Ni Ni Ni Si Ni Ni Ni Si Ni Ni Ni Si Ni Ni Ni Si Ni Ni Ni Si Ni Ni Ni Si Ni Ni Ni Si Ni Ni Ni Si Ni Ni Ni Si Ni Ni Ni Si Ni Ni Ni Si Ni Ni Ni Si Ni Ni Ni Si Ni Ni Ni Si Ni Ni Ni Si Ni Ni Ni Si Ni Ni Ni Si Ni Ni Ni Si Ni Ni Ni Si Ni Ni Mg Au Mg Au Mg Au Mg Au Mg Au Mg Au Mg Au Mg Au Mg Au Mg Au Mg Au Mg Au Mg Au Mg Au Mg Au Mg Au Mg Au Mg Au Mg Au Mg Au Mg Au Mg Au Mg Au Mg Au Mg Au Mg Au Mg Au Mg Au Mg Au Mg Au Mg Au Mg Au Mg Au Mg Au Mg Au Mg Au", "substrate_atoms": 128, "positions_from_the_learned_potential_A": [[-1.73, 5.19, 6.61], [-3.46, 3.46, 6.74], [-3.46, 5.19, 8.36], [-1.73, 3.46, 8.36], [-1.73, 5.19, 10.09], [-3.46, 3.46, 10.1], [-3.46, 5.19, 11.81], [-1.73, 3.46, 11.81], [-1.73, 5.19, 13.54], [-3.46, 3.46, 13.54], [-3.46, 5.2, 15.26], [-1.72, 3.46, 15.25], [-1.72, 5.19, 16.97], [-3.44, 3.48, 16.94], [-3.46, 5.15, 18.64], [-1.77, 3.46, 18.64], [-1.73, 8.65, 6.61], [-3.46, 6.92, 6.74], [-3.46, 8.65, 8.36], [-1.73, 6.92, 8.36], [-1.73, 8.65, 10.09], [-3.46, 6.92, 10.1], [-3.46, 8.64, 11.81], [-1.73, 6.92, 11.81], [-1.73, 8.64, 13.54], [-3.46, 6.92, 13.54], [-3.48, 8.64, 15.27], [-1.74, 6.91, 15.25], [-1.78, 8.64, 16.96], [-3.47, 6.93, 17.07], [-3.42, 8.64, 18.77], [-1.68, 6.92, 18.64], [-5.19, 8.65, 6.61], [0.0, 0.0, 6.74], [-0.0, 1.73, 8.36], [-5.19, 6.92, 8.36], [1.73, 1.73, 10.09], [-6.91, 6.92, 10.1], [0.0, 1.73, 11.81], [-5.19, 6.92, 11.81], [1.73, 1.73, 13.54], [0.0, 0.0, 13.54], [0.02, 1.73, 15.27], [-5.19, 6.93, 15.27], [1.72, 1.72, 17.06], [-6.9, 6.93, 17.07], [-0.04, 1.73, 18.78], [-5.19, 6.87, 18.78], [1.73, 5.19, 6.61], [0.0, 3.46, 6.74], [-0.0, 5.19, 8.36], [1.73, 3.46, 8.36], [1.73, 5.19, 10.09], [0.0, 3.46, 10.1], [0.0, 5.19, 11.81], [1.73, 3.46, 11.81], [1.73, 5.19, 13.54], [0.0, 3.46, 13.54], [-0.0, 5.17, 15.25], [1.73, 3.44, 15.27], [1.72, 5.13, 16.96], [0.01, 3.44, 17.07], [0.0, 5.23, 18.65], [1.73, 3.5, 18.77], [1.73, 8.65, 6.61], [0.0, 6.92, 6.74], [-0.0, 8.65, 8.36], [1.73, 6.92, 8.36], [1.73, 8.65, 10.09], [0.0, 6.92, 10.1], [-0.0, 8.64, 11.81], [1.73, 6.92, 11.81], [1.73, 8.64, 13.54], [0.0, 6.92, 13.54], [-0.02, 8.64, 15.23], [1.73, 6.89, 15.23], [1.73, 8.64, 16.82], [-0.02, 6.9, 16.94], [0.06, 8.64, 18.48], [1.73, 6.97, 18.48], [-5.19, 5.19, 6.61], [0.0, 10.37, 6.74], [-0.0, 12.1, 8.36], [1.73, 10.38, 8.36], [1.73, 12.1, 10.09], [0.0, 10.37, 10.1], [-0.0, 12.1, 11.81], [1.73, 10.37, 11.81], [-5.19, 5.19, 13.54], [0.0, 10.37, 13.54], [-0.0, 12.11, 15.25], [1.73, 10.4, 15.23], [-5.19, 5.24, 16.96], [-0.02, 10.39, 16.94], [-0.0, 12.06, 18.64], [1.73, 10.32, 18.48], [-1.73, 12.1, 6.61], [3.46, 3.46, 6.74], [3.46, 5.19, 8.36], [-1.73, 10.38, 8.36], [5.19, 5.19, 10.09], [-3.46, 10.37, 10.1], [3.46, 5.19, 11.81], [-1.73, 10.37, 11.81], [5.19, 5.19, 13.54], [3.46, 3.46, 13.54], [3.46, 5.17, 15.25], [-1.74, 10.37, 15.25], [-1.73, 12.1, 16.97], [-3.47, 10.36, 17.06], [3.46, 5.22, 18.63], [-1.69, 10.37, 18.63], [-1.73, 1.73, 6.61], [3.46, 6.92, 6.74], [3.46, 8.65, 8.36], [5.19, 6.92, 8.36], [5.19, 8.65, 10.09], [3.46, 6.92, 10.1], [3.46, 8.64, 11.81], [5.19, 6.92, 11.81], [5.19, 8.64, 13.54], [3.46, 6.92, 13.54], [3.48, 8.64, 15.23], [5.2, 6.91, 15.25], [-1.68, 1.73, 16.96], [3.48, 6.9, 16.94], [3.4, 8.65, 18.48], [5.14, 6.91, 18.64], [1.73, 4.03, 31.79], [-2.88, 10.95, 30.32], [1.73, 4.03, 28.63], [-2.87, 10.95, 27.04], [1.73, 4.14, 25.43], [-2.78, 11.04, 23.85], [1.73, 3.94, 22.49], [-3.1, 10.73, 20.76], [4.04, 6.34, 31.79], [-0.57, 13.25, 30.32], [4.04, 6.34, 28.63], [-0.57, 13.25, 27.04], [3.95, 6.42, 25.35], [-0.67, 13.15, 23.84], [4.08, 6.31, 21.92], [-0.35, 13.48, 20.75], [-0.57, 1.73, 31.79], [-5.18, 8.64, 30.32], [-0.57, 1.73, 28.63], [-5.18, 8.64, 27.04], [-0.68, 1.73, 25.43], [-5.18, 8.65, 24.12], [-0.46, 1.73, 22.49], [-5.18, 8.65, 20.75], [-2.88, 8.64, 31.79], [-0.57, 8.64, 30.32], [-2.88, 8.64, 28.63], [-0.57, 8.64, 27.04], [-2.77, 8.64, 25.43], [-0.37, 8.64, 23.5], [-2.98, 8.65, 22.49], [-1.12, 8.66, 20.64], [-0.57, 10.95, 31.79], [1.73, 10.95, 30.32], [-0.57, 10.95, 28.63], [1.74, 10.95, 27.04], [-0.48, 10.86, 25.35], [1.74, 10.73, 23.49], [-0.61, 10.99, 21.91], [1.73, 11.5, 20.64], [-5.19, 6.34, 31.79], [-2.88, 6.34, 30.32], [-5.18, 6.34, 28.63], [-2.87, 6.34, 27.04], [-5.18, 6.23, 25.43], [-2.77, 6.24, 23.83], [-5.19, 6.44, 22.49], [-3.12, 6.57, 20.75], [-0.57, 6.34, 31.79], [1.73, 6.34, 30.32], [-0.57, 6.34, 28.63], [1.74, 6.34, 27.04], [-0.49, 6.42, 25.35], [1.73, 6.56, 23.49], [-0.61, 6.31, 21.87], [1.75, 5.79, 20.64], [1.73, 8.64, 31.79], [4.04, 8.64, 30.32], [1.73, 8.64, 28.63], [4.04, 8.64, 27.04], [1.74, 8.64, 25.37], [3.86, 8.65, 23.53], [1.72, 8.64, 20.78], [4.58, 8.64, 20.64], [-2.88, 4.03, 31.79], [-0.57, 4.03, 30.32], [-2.88, 4.03, 28.63], [-0.57, 4.03, 27.04], [-2.96, 3.96, 25.35], [-0.69, 4.13, 23.82], [-2.84, 4.07, 21.88], [-0.34, 3.8, 20.75]], "relaxed_positions_A": [[-1.73, 5.19, 6.61], [-3.46, 3.46, 6.74], [-3.46, 5.19, 8.36], [-1.73, 3.46, 8.36], [-1.73, 5.19, 10.09], [-3.46, 3.46, 10.1], [-3.46, 5.19, 11.81], [-1.73, 3.46, 11.81], [-1.73, 5.19, 13.54], [-3.46, 3.46, 13.54], [-3.46, 5.2, 15.26], [-1.72, 3.46, 15.26], [-1.73, 5.19, 16.98], [-3.43, 3.48, 16.95], [-3.46, 5.14, 18.67], [-1.77, 3.46, 18.67], [-1.73, 8.65, 6.61], [-3.46, 6.92, 6.74], [-3.46, 8.65, 8.36], [-1.73, 6.92, 8.36], [-1.73, 8.65, 10.09], [-3.46, 6.92, 10.1], [-3.46, 8.64, 11.81], [-1.73, 6.92, 11.81], [-1.73, 8.64, 13.54], [-3.46, 6.92, 13.54], [-3.48, 8.64, 15.27], [-1.74, 6.92, 15.26], [-1.79, 8.64, 16.97], [-3.48, 6.93, 17.08], [-3.42, 8.64, 18.83], [-1.69, 6.92, 18.67], [-5.19, 8.65, 6.61], [0.0, 0.0, 6.74], [-0.0, 1.73, 8.36], [-5.19, 6.92, 8.36], [1.73, 1.73, 10.09], [-6.91, 6.92, 10.1], [0.0, 1.73, 11.81], [-5.19, 6.92, 11.81], [1.73, 1.73, 13.54], [0.0, 0.0, 13.54], [0.02, 1.73, 15.27], [-5.19, 6.93, 15.27], [1.73, 1.73, 17.08], [-6.9, 6.93, 17.08], [-0.04, 1.73, 18.83], [-5.19, 6.87, 18.83], [1.73, 5.19, 6.61], [0.0, 3.46, 6.74], [-0.0, 5.19, 8.36], [1.73, 3.46, 8.36], [1.73, 5.19, 10.09], [0.0, 3.46, 10.1], [0.0, 5.19, 11.81], [1.73, 3.46, 11.81], [1.73, 5.19, 13.54], [0.0, 3.46, 13.54], [-0.0, 5.17, 15.26], [1.73, 3.44, 15.27], [1.73, 5.13, 16.97], [0.02, 3.44, 17.08], [0.0, 5.23, 18.67], [1.73, 3.5, 18.83], [1.73, 8.65, 6.61], [0.0, 6.92, 6.74], [-0.0, 8.65, 8.36], [1.73, 6.92, 8.36], [1.73, 8.65, 10.09], [0.0, 6.92, 10.1], [0.0, 8.64, 11.81], [1.73, 6.92, 11.81], [1.73, 8.64, 13.54], [0.0, 6.92, 13.54], [-0.02, 8.64, 15.24], [1.73, 6.89, 15.24], [1.73, 8.64, 16.84], [-0.02, 6.89, 16.95], [0.06, 8.64, 18.5], [1.73, 6.98, 18.5], [-5.19, 5.19, 6.61], [0.0, 10.37, 6.74], [-0.0, 12.1, 8.36], [1.73, 10.38, 8.36], [1.73, 12.1, 10.09], [0.0, 10.37, 10.1], [0.0, 12.1, 11.81], [1.73, 10.37, 11.81], [-5.19, 5.19, 13.54], [0.0, 10.37, 13.54], [-0.0, 12.12, 15.26], [1.73, 10.4, 15.24], [-5.19, 5.25, 16.97], [-0.02, 10.4, 16.95], [0.0, 12.06, 18.67], [1.73, 10.31, 18.5], [-1.73, 12.1, 6.61], [3.46, 3.46, 6.74], [3.46, 5.19, 8.36], [-1.73, 10.38, 8.36], [5.19, 5.19, 10.09], [-3.46, 10.37, 10.1], [3.46, 5.19, 11.81], [-1.73, 10.37, 11.81], [5.19, 5.19, 13.54], [3.46, 3.46, 13.54], [3.46, 5.17, 15.26], [-1.74, 10.37, 15.26], [-1.73, 12.1, 16.98], [-3.48, 10.35, 17.08], [3.46, 5.23, 18.67], [-1.69, 10.37, 18.67], [-1.73, 1.73, 6.61], [3.46, 6.92, 6.74], [3.46, 8.65, 8.36], [5.19, 6.92, 8.36], [5.19, 8.65, 10.09], [3.46, 6.92, 10.1], [3.46, 8.64, 11.81], [5.19, 6.92, 11.81], [5.19, 8.64, 13.54], [3.46, 6.92, 13.54], [3.48, 8.64, 15.24], [5.2, 6.92, 15.26], [-1.67, 1.73, 16.97], [3.48, 6.89, 16.95], [3.4, 8.65, 18.5], [5.14, 6.92, 18.67], [1.73, 4.03, 31.79], [-2.88, 10.95, 30.32], [1.73, 4.03, 28.63], [-2.88, 10.95, 27.04], [1.73, 4.13, 25.45], [-2.78, 11.05, 23.86], [1.73, 3.93, 22.51], [-3.08, 10.75, 20.78], [4.03, 6.34, 31.79], [-0.58, 13.25, 30.32], [4.04, 6.34, 28.63], [-0.57, 13.26, 27.04], [3.96, 6.41, 25.37], [-0.67, 13.16, 23.86], [4.05, 6.32, 21.97], [-0.38, 13.45, 20.78], [-0.58, 1.73, 31.79], [-5.19, 8.64, 30.32], [-0.57, 1.73, 28.63], [-5.18, 8.64, 27.04], [-0.67, 1.73, 25.45], [-5.18, 8.65, 24.11], [-0.46, 1.73, 22.51], [-5.18, 8.65, 20.79], [-2.88, 8.64, 31.79], [-0.58, 8.64, 30.32], [-2.88, 8.65, 28.63], [-0.57, 8.64, 27.04], [-2.79, 8.64, 25.45], [-0.4, 8.64, 23.56], [-2.99, 8.65, 22.51], [-1.13, 8.65, 20.65], [-0.58, 10.95, 31.79], [1.73, 10.95, 30.32], [-0.57, 10.95, 28.63], [1.73, 10.95, 27.04], [-0.5, 10.87, 25.36], [1.73, 10.77, 23.56], [-0.59, 10.97, 21.97], [1.73, 11.51, 20.65], [-5.19, 6.34, 31.79], [-2.88, 6.34, 30.32], [-5.19, 6.34, 28.63], [-2.88, 6.34, 27.04], [-5.18, 6.25, 25.45], [-2.78, 6.24, 23.85], [-5.19, 6.45, 22.51], [-3.08, 6.54, 20.78], [-0.58, 6.34, 31.79], [1.73, 6.34, 30.32], [-0.57, 6.34, 28.63], [1.73, 6.34, 27.04], [-0.5, 6.41, 25.36], [1.73, 6.52, 23.56], [-0.59, 6.32, 21.96], [1.73, 5.78, 20.65], [1.73, 8.64, 31.79], [4.03, 8.64, 30.32], [1.73, 8.65, 28.63], [4.04, 8.64, 27.04], [1.73, 8.64, 25.38], [3.87, 8.65, 23.57], [1.73, 8.64, 20.91], [4.59, 8.64, 20.66], [-2.88, 4.03, 31.79], [-0.58, 4.03, 30.32], [-2.88, 4.03, 28.63], [-0.57, 4.03, 27.04], [-2.96, 3.96, 25.37], [-0.68, 4.13, 23.85], [-2.86, 4.05, 21.96], [-0.37, 3.83, 20.78]], "largest_force_eV_per_A": 0.011}, "notes_on_the_results": {"warnings": ["The joined cell has rearranged, moving an atom of Mg in MgAu by 1.3 Å, and another search could end elsewhere."]}, "run_times": ["structure search with the learned potential PET-MAD and D3 (200 atoms): 278 s on 16 vCPUs (AMD EPYC).", "r²SCAN+rVV10 relaxation of a slab in our DFT code, 7 runs (72 to 200 atoms): 57 to 1,173 s each on 16 vCPUs (Intel Xeon).", "r²SCAN+rVV10 single point of a slab in our DFT code, 3 runs (200 atoms): 375 to 486 s each on 60 vCPUs (AMD EPYC).", "r²SCAN+rVV10 single point of a slab in our DFT code, 4 runs (72 to 128 atoms): 53 to 844 s each on 16 vCPUs (Intel Xeon)."]}